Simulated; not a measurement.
{"formula": "RbY3F10", "space_group": "Fm-3m", "property": "lattice thermal conductivity", "of": {"temperature_K": 300}, "method": {"name": "the phonons' Boltzmann equation with three-phonon, four-phonon and isotope scattering, and wave-like tunnelling between branches, on forces from r²SCAN", "program": "The DFT code, phono3py 4.13 and FourPhonon 1.3, with our own scripts for the force constants", "known_error": "In our test of r²SCAN near 300 K on 44 crystals that are bonded in three dimensions, it lay typically 13% above single crystals' measured values and 50% above polycrystals', and one in ten was off by a factor of 2."}, "notes": ["The crystal is taken as perfectly ordered, and any mixing of its elements on one kind of site, as in a solid solution, would usually lower the conductivity, and greatly if their masses differ widely.", "The conductivity is a mean over directions, for the perfect lattice as it is at 0 K, whether or not that survives to this temperature.", "The force constants were fitted to the forces in 28 randomly displaced supercells, with Born charges found by perturbation theory with r²SCAN.", "The strongest bonds set the cubic forces' share, which says little of a loosely held atom.", "The carriers' medians are weighted by the heat that each mode carries, and that of the free path needn't be the product of the other two. These medians follow whichever modes still carry the heat, so more scattering can raise them.", "Branches are counted from the lowest at each wavevector.", "The phonons' mesh has 125 wavevectors, and a listed mode's share of the heat is that of all its equivalent wavevectors together. The modes nearest Γ also stand for the longer waves that the mesh misses, so their shares, and those of the lowest frequencies, depend on the mesh.", "Tunnelling between branches is in the conductivity, and is left out of the shares of the heat and of the medians.", "An element's sites are numbered in the order in which the structure lists them.", "Wavevectors q are in the reciprocal axes of the conventional cell.", "The remaining notes are on the crystal's structure and ground state.", "The gap of a halide in r²SCAN is typically 25 to 35% too narrow, by our tests."], "values": {"conductivity_W_per_m_K": 3.2, "isotopically_pure_conductivity_W_per_m_K": 3.2, "conductivity_in_100_nm_grains_W_per_m_K": 2.4, "frequency_below_which_heat_is_carried_in_100_nm_grains_cm-1": {"50%": 56, "90%": 208}, "percent_of_heat_by_the_lowest_three_branches_in_100_nm_grains": 64, "lattice_thermal_diffusivity_mm2_per_s": 1.2, "isochoric_heat_capacity_MJ_per_m3_K": 2.6, "heat_carriers": {"median_free_path_nm": 44, "median_speed_km_per_s": 2.7, "median_lifetime_ps": 11, "percent_of_heat_capacity_that_carries_half_the_heat": 0.46}, "frequency_below_which_heat_is_carried_cm-1": {"50%": 55, "90%": 175}, "percent_of_heat_by_frequency_cm-1": {"0 to 50": 35, "50 to 75": 39, "75 to 100": 5, "100 to 125": 5, "125 to 150": 4, "150 to 175": 2, "175 to 200": 2, "200 to 225": 2, "225 to 250": 2, "over 250": 4}, "percent_of_heat_by_branch": {"1": 27, "2": 26, "3": 21, "4": 1, "5": 0, "6": 1, "7 to 84": 24}, "modes_that_carry_the_most_heat": [{"branch": 3, "at": "q = (1/5, 1/5, 1/5)", "equivalent_wavevectors": 8, "frequency_cm-1": 56, "speed_km_per_s": 5.0, "lifetime_ps": 12, "percent_of_heat": 12.8}, {"branch": 1, "at": "q = (1/5, 1/5, 1/5)", "equivalent_wavevectors": 8, "frequency_cm-1": 30, "speed_km_per_s": 2.8, "lifetime_ps": 29, "percent_of_heat": 10.3}, {"branch": 2, "at": "q = (1/5, 1/5, 1/5)", "equivalent_wavevectors": 8, "frequency_cm-1": 30, "speed_km_per_s": 2.8, "lifetime_ps": 29, "percent_of_heat": 10.3}, {"branch": 3, "at": "q = (2/5, 0, 0)", "equivalent_wavevectors": 6, "frequency_cm-1": 62, "speed_km_per_s": 4.6, "lifetime_ps": 12, "percent_of_heat": 8.0}, {"branch": 1, "at": "q = (2/5, 2/5, 0)", "equivalent_wavevectors": 12, "frequency_cm-1": 47, "speed_km_per_s": 2.5, "lifetime_ps": 17, "percent_of_heat": 5.3}, {"branch": 2, "at": "q = (3/5, 1/5, 1/5)", "equivalent_wavevectors": 24, "frequency_cm-1": 56, "speed_km_per_s": 2.4, "lifetime_ps": 9.1, "percent_of_heat": 4.8}, {"branch": 2, "at": "q = (2/5, 0, 0)", "equivalent_wavevectors": 6, "frequency_cm-1": 36, "speed_km_per_s": 2.9, "lifetime_ps": 18, "percent_of_heat": 4.8}, {"branch": 1, "at": "q = (2/5, 0, 0)", "equivalent_wavevectors": 6, "frequency_cm-1": 36, "speed_km_per_s": 2.9, "lifetime_ps": 18, "percent_of_heat": 4.8}], "heat_capacity_weighted_anharmonic_linewidth_percent_of_frequency": 2.6, "cubic_forces_at_classical_thermal_displacements_percent_of_harmonic": 18, "four_phonon_percent_of_heat_carrying_phonons_scattering": 7, "tunnelling_percent_of_conductivity": 14}, "structure": {"cell": {"a": 11.589}, "sites": [["Rb", "8c", 0.25, 0.25, 0.25], ["Y", "24e", 0.2599, 0, 0], ["F", "32f", 0.3893, 0.3893, 0.3893], ["F", "48h", 0, 0.1655, 0.1655]], "relaxed_in": "r²SCAN", "starting_structure": "a calculated one from the Materials Cloud three-dimensional crystals database, as copied in the data set Massive Atomic Diversity"}, "ground_state": {"method": "r²SCAN", "program": "dft", "energy_above_hull_meV_per_atom": 0, "magnetic_order": "none"}, "notes_on_the_results": {"notes": ["The conductivity would be 7% higher without four-phonon scattering, and unchanged in the relaxation-time approximation.", "Our own correction for the longest sound waves, which phono3py's mesh samples poorly, gives 19% of the conductivity.", "The grains' walls are taken to scatter every phonon. The conductivity in grains includes 0.47 W/(m K) of tunnelling, which was calculated again with the walls' scattering added to the modes' widths.", "Tunnelling isn't calculated again for the mean values without four-phonon scattering and with one isotope of each element, but is held at 0.47 W/(m K).", "By the fitted force constants, the lowest optical mode at Γ is 74 cm⁻¹, with 59% of its kinetic energy on Y and 41% on F (36% on F2); and the lowest mode of the waves that double the cell, at L, is 60 cm⁻¹, moving the atoms mostly across the wavevector, with 44% of its kinetic energy on Rb, 33% on Y and 23% on F (13% on F2 and 10% on F1). A mode can be low because its atoms are heavy, so these shares needn't show which atom is held most loosely.", "A separate calculation of its harmonic spectrum, by frozen waves, found no imaginary mode at its own wavevectors."]}, "run_times": {"this_property": ["Drawing of randomly displaced supercells: 1 s on 4 vCPUs (AMD EPYC).", "r²SCAN single point, 32 runs: from 8 s (84 atoms, 4 k-points) to 43 s (140 atoms, 2×2×2 k-mesh) on 16 vCPUs, summing to 8.4 min.", "r²SCAN DFPT permittivity and Born charges with their ground state (28 atoms, 3×3×3 k-mesh, further k-points of its own for the field's response): 11 s on 16 vCPUs (AMD EPYC).", "phono3py and FourPhonon, phonon Boltzmann transport with three-phonon scattering and randomly sampled four-phonon processes, after a fit of force constants to given forces (28 atoms, 125 three-phonon q-points): 1.7 min on 16 vCPUs (AMD EPYC).", "Together these used 2.7 vCPU-hours."]}}